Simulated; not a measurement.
{"material": "Cr on GaSb(001)", "family": "semiconductors under one contact", "design": {"semiconductor": "GaSb", "face": "(001)", "contact": "Cr"}, "name": "Cr on GaSb(001)", "semiconductor": "GaSb", "semiconductor_face": "(001)", "contact": "Cr", "contact_structure": "bcc", "contact_space_group": "Im-3m", "spin": "none, so any magnetic order is left out", "terminating_element": null, "segregated_element": null, "method": "Periodic cells of alternating semiconductor and contact, each with two interfaces and its own orientation of the contact, which takes the strain. The learned potential PET-MAD chose each cell's endings and arrangement. Our DFT code then relaxed all but the semiconductor's middle in r²SCAN (PAW, 480 eV). A barrier joins r²SCAN's Fermi level to the bulk's HSE06 band edges through the electrostatic potential in that middle, with spin–orbit coupling in the valence edge. It and the interface energy are means of the cell's two interfaces. The interface energy is against the bulk semiconductor and the strained contact, whose strain energy is the learned potential's, at the chemical potentials given, which are in the middle of any range that is left free, and against the pure element for any added atoms. That with no reservoir has each cell at the potentials that favour it least, of those that the two crystals allow. A relaxation has settled once its forces are under 0.12 eV/Å and the next step promises under 0.03 eV, or once they are under 0.35 eV/Å and two steps have gained under 0.03 eV.", "check_against_measurements": {"summary": "The calculated electron barriers were compared with 84 published values, for cleanly laid metals and a few silicides on 16 semiconductors, and their difference between two semiconductors under one contact was 0.42 eV off (root mean square), or 0.38 eV without two partly finished cases. Diamond, SiC, GaN and ZnO were then set aside, as their barriers had been 0.6 to 1.2 eV off in separate checks of changing the contact, and on the other eleven it was 0.30 eV off, against 0.58 eV for predicting none, with barriers that were 0.16 eV too low on average, and nearly 0.4 eV on ZnS, ZnTe and CdTe. The difference between two contacts on one III–V crystal was worse than predicting none, and so was that between two nitrides or other such compounds on Si or Ge. On Ge, counting a later comparison, six of the seven contacts that were calculated under 0.35 eV measure 0.49 to 0.60. The ordered alloys, InAs, GaSb, AlSb, AlP, BP, BAs, BeTe, CdSe, the polar faces of CdS, compound contacts on any of these but Si and Ge, hole barriers, interface energies and the effect of changing the face are unchecked.", "properties": {"electron barrier": {"bar": "missed, with an error in a change of 0.42 eV, against a bar of 0.40 and 1.50 for predicting no change, once two partly finished cases are counted", "least_change_taken_as_resolved": "0.45 eV"}}, "failed": {"a barrier's change between two contacts on one III–V crystal": "an error in a change of 0.22 eV, against a bar of 0.40 and 0.17 for predicting no change", "a barrier's change between two nitrides or other such compounds on Si or Ge": "an error in a change of 0.36 eV, against a bar of 0.40 and 0.26 for predicting no change"}}, "notes": ["every interface is clean and at 0 K; the search lets the outer 3 to 4 Å of each crystal mix, which for a reactive metal can take up most or all of the contact, as that may be only 11 Å thick", "the search is short and can miss the lowest arrangement, and the barriers have no image lowering or band bending", "the k-mesh is shifted to leave out the zone's centre, so states at a band's very edge aren't sampled; a negative barrier means that the Fermi level lies in the band, and its size is rough", "VASP supplied the band edges' small steps from the k-mesh to the true extrema, and the spin–orbit shift"], "electron_barrier_eV": 0.5, "hole_barrier_eV": 0.04, "hse06_band_gap_eV": 0.54, "interface_energy_J_per_m2": 1.57, "interface_energy_with_no_reservoir_J_per_m2": 1.65, "values_are": "means over the cells", "cells_without_a_result": 0, "barrier_standard_error_eV": 0.1, "barrier_standard_error_is": "from the 0.14 eV by which such a contact's cells usually scatter", "chemical_potentials_against_the_elements_eV": {"Ga": -0.23, "Sb": -0.23, "Cr": 0.0}, "cells": [{"contact_face": "(310)", "contact_strains_percent": [2.2, -3.1], "area_angstrom2": 37.6, "formula": "Cr41Ga16Sb15", "electron_barrier_eV": 0.46, "hole_barrier_eV": 0.08, "interface_energy_J_per_m2": 1.51, "depth_of_the_deepest_atom_whose_bonding_differs_from_the_bulks_angstrom": 4.6, "k_mesh": [4, 4, 1], "largest_force_eV_per_angstrom": 0.077, "relaxation_settled": true, "thickest_mixed_layer_angstrom": 0.0, "contact_atoms": 41, "contact_atoms_over_3.6_angstrom_from_the_semiconductors": 23, "structure_from_the_learned_potential": {"lattice_angstrom": [[4.336, 4.336, 0.0], [-4.336, 4.336, 0.0], [0.195, -2.323, 34.246]], "species": ["Cr", "Cr", "Cr", "Cr", "Cr", "Cr", "Cr", "Cr", "Cr", "Cr", "Cr", "Cr", "Ga", "Ga", "Sb", "Sb", "Sb", "Ga", "Ga", "Sb", "Sb", "Ga", "Ga", "Sb", "Sb", "Ga", "Ga", "Sb", "Sb", "Ga", "Ga", "Sb", "Sb", "Ga", "Ga", "Sb", "Sb", "Ga", "Ga", "Sb", "Sb", "Ga", "Cr", "Ga", "Cr", "Cr", "Cr", "Cr", "Cr", "Cr", "Cr", "Cr", "Cr", "Cr", "Cr", "Cr", "Cr", "Cr", "Cr", "Cr", "Cr", "Cr", "Cr", "Cr", "Cr", "Cr", "Cr", "Cr", "Cr", "Cr", "Cr", "Cr"], "cartesian_positions_angstrom": [[0.011, 0.449, -15.52], [1.447, 4.776, -15.476], [-1.427, 4.776, -15.475], [-2.893, 3.059, -14.534], [0.01, 3.048, -14.53], [2.913, 3.058, -14.532], [-2.848, 5.666, -13.715], [2.867, 5.666, -13.715], [0.011, 5.611, -13.694], [0.009, 8.354, -12.893], [1.51, 4.045, -12.752], [-1.491, 4.047, -12.751], [1.371, 6.494, -11.748], [-1.354, 6.492, -11.751], [0.008, 2.131, -11.659], [-2.068, 4.386, -10.015], [2.065, 4.386, -10.015], [-0.003, 0.043, -8.549], [-0.001, 4.29, -8.357], [0.001, 2.127, -6.879], [0.0, 6.536, -6.937], [-2.168, 2.168, -5.366], [2.168, 2.168, -5.366], [-2.168, 4.336, -3.833], [2.168, 4.336, -3.833], [0.0, 0.0, -2.3], [0.0, 4.336, -2.3], [0.0, 2.168, -0.766], [0.0, 6.504, -0.766], [-2.168, 2.168, 0.766], [2.168, 2.168, 0.766], [-2.168, 4.336, 2.3], [2.168, 4.336, 2.3], [0.0, 0.0, 3.833], [0.0, 4.336, 3.833], [0.0, 2.168, 5.366], [0.0, 6.504, 5.366], [-2.146, 2.343, 6.957], [2.133, 1.986, 6.99], [3.19, 4.365, 8.301], [0.154, 4.059, 8.505], [-2.656, 4.3, 8.591], [1.768, 2.284, 9.704], [0.214, 6.666, 9.751], [-1.38, 2.284, 9.747], [0.202, 0.635, 10.635], [1.717, 4.887, 10.65], [-1.294, 4.926, 10.681], [0.208, 3.221, 11.437], [-2.643, 3.232, 11.529], [3.071, 3.233, 11.554], [-2.696, 5.84, 12.418], [0.209, 5.821, 12.421], [-1.226, 1.504, 12.423], [-4.129, 4.118, 13.337], [-1.238, 4.114, 13.344], [1.651, 4.117, 13.337], [1.653, 6.73, 14.241], [0.207, 2.401, 14.22], [-1.239, 6.728, 14.248], [3.098, 5.007, 15.145], [-2.684, 5.007, 15.145], [0.207, 5.009, 15.146], [0.206, 7.625, 16.043], [-1.238, 3.284, 16.052], [1.652, 3.285, 16.05], [1.651, 5.893, 16.964], [0.206, 1.559, 16.962], [-1.24, 5.892, 16.966], [3.096, 4.178, 17.859], [-2.686, 4.178, 17.859], [0.205, 4.171, 17.859]]}, "structure_relaxed_in_r2scan": {"lattice_angstrom": [[4.336, 4.336, 0.0], [-4.336, 4.336, 0.0], [0.212, -2.363, 34.179]], "species": ["Cr", "Cr", "Cr", "Cr", "Cr", "Cr", "Cr", "Cr", "Cr", "Cr", "Cr", "Cr", "Ga", "Ga", "Sb", "Sb", "Sb", "Ga", "Ga", "Sb", "Sb", "Ga", "Ga", "Sb", "Sb", "Ga", "Ga", "Sb", "Sb", "Ga", "Ga", "Sb", "Sb", "Ga", "Ga", "Sb", "Sb", "Ga", "Ga", "Sb", "Sb", "Ga", "Cr", "Ga", "Cr", "Cr", "Cr", "Cr", "Cr", "Cr", "Cr", "Cr", "Cr", "Cr", "Cr", "Cr", "Cr", "Cr", "Cr", "Cr", "Cr", "Cr", "Cr", "Cr", "Cr", "Cr", "Cr", "Cr", "Cr", "Cr", "Cr", "Cr"], "cartesian_positions_angstrom": [[0.004, 0.474, -15.476], [1.44, 4.806, -15.443], [-1.433, 4.807, -15.441], [-2.898, 3.106, -14.519], [0.007, 3.087, -14.518], [2.911, 3.107, -14.52], [-2.872, 5.698, -13.67], [2.882, 5.698, -13.669], [0.004, 5.643, -13.672], [0.008, 8.394, -12.854], [1.512, 4.028, -12.74], [-1.501, 4.028, -12.738], [1.356, 6.513, -11.722], [-1.347, 6.513, -11.722], [0.004, 2.162, -11.577], [-2.07, 4.402, -10.013], [2.077, 4.401, -10.013], [0.003, 0.033, -8.533], [0.003, 4.268, -8.361], [0.001, 2.121, -6.87], [0.0, 6.518, -6.929], [-2.168, 2.168, -5.366], [2.168, 2.168, -5.366], [-2.168, 4.336, -3.833], [2.168, 4.336, -3.833], [0.0, 0.0, -2.3], [0.0, 4.336, -2.3], [0.0, 2.168, -0.766], [0.0, 6.504, -0.766], [-2.168, 2.168, 0.766], [2.168, 2.168, 0.766], [-2.168, 4.336, 2.3], [2.168, 4.336, 2.3], [0.0, 0.0, 3.833], [0.0, 4.336, 3.833], [0.0, 2.168, 5.366], [0.0, 6.504, 5.366], [-2.154, 2.386, 6.935], [2.146, 1.97, 6.971], [3.205, 4.397, 8.283], [0.161, 4.069, 8.486], [-2.654, 4.323, 8.566], [1.774, 2.319, 9.704], [0.225, 6.679, 9.747], [-1.363, 2.31, 9.764], [0.203, 0.617, 10.624], [1.695, 4.87, 10.64], [-1.257, 4.915, 10.672], [0.223, 3.177, 11.481], [-2.638, 3.208, 11.539], [3.086, 3.208, 11.554], [-2.683, 5.803, 12.42], [0.224, 5.796, 12.413], [-1.212, 1.472, 12.424], [-4.122, 4.084, 13.34], [-1.229, 4.079, 13.331], [1.661, 4.078, 13.328], [1.663, 6.703, 14.226], [0.216, 2.374, 14.214], [-1.229, 6.701, 14.228], [3.11, 4.986, 15.121], [-2.675, 4.988, 15.119], [0.217, 4.993, 15.12], [0.216, 7.606, 16.036], [-1.227, 3.264, 16.037], [1.662, 3.265, 16.037], [1.659, 5.882, 16.942], [0.214, 1.543, 16.938], [-1.229, 5.881, 16.942], [3.106, 4.17, 17.832], [-2.669, 4.17, 17.831], [0.219, 4.157, 17.828]]}}, {"contact_face": "(100)", "contact_strains_percent": [2.2, 2.2], "area_angstrom2": 75.2, "formula": "Cr81Ga37Sb32", "electron_barrier_eV": 0.54, "hole_barrier_eV": -0.0, "interface_energy_J_per_m2": 1.62, "k_mesh": [4, 4, 1], "largest_force_eV_per_angstrom": 0.117, "relaxation_settled": true, "thickest_mixed_layer_angstrom": 0.1, "contact_atoms": 81, "contact_atoms_over_3.6_angstrom_from_the_semiconductors": 45, "structure_from_the_learned_potential": {"lattice_angstrom": [[8.672, 0.0, 0.0], [0.0, 8.672, 0.0], [-3.545, 2.654, 37.334]], "species": ["Cr", "Cr", "Cr", "Cr", "Cr", "Cr", "Cr", "Cr", "Cr", "Cr", "Cr", "Cr", "Cr", "Cr", "Cr", "Cr", "Cr", "Cr", "Cr", "Cr", "Cr", "Cr", "Cr", "Cr", "Cr", "Cr", "Ga", "Ga", "Ga", "Ga", "Ga", "Ga", "Sb", "Sb", "Sb", "Sb", "Ga", "Ga", "Ga", "Ga", "Sb", "Sb", "Sb", "Sb", "Ga", "Ga", "Ga", "Ga", "Sb", "Sb", "Sb", "Sb", "Ga", "Ga", "Ga", "Ga", "Sb", "Sb", "Sb", "Sb", "Ga", "Ga", "Ga", "Ga", "Sb", "Sb", "Sb", "Sb", "Ga", "Ga", "Ga", "Ga", "Sb", "Sb", "Sb", "Sb", "Ga", "Ga", "Ga", "Ga", "Sb", "Sb", "Sb", "Sb", "Ga", "Ga", "Ga", "Sb", "Sb", "Sb", "Sb", "Ga", "Ga", "Ga", "Cr", "Ga", "Cr", "Cr", "Cr", "Cr", "Cr", "Cr", "Cr", "Cr", "Cr", "Cr", "Cr", "Cr", "Cr", "Cr", "Cr", "Cr", "Cr", "Cr", "Cr", "Cr", "Cr", "Cr", "Cr", "Cr", "Cr", "Cr", "Cr", "Cr", "Cr", "Cr", "Cr", "Cr", "Cr", "Cr", "Cr", "Cr", "Cr", "Cr", "Cr", "Cr", "Cr", "Cr", "Cr", "Cr", "Cr", "Cr", "Cr", "Cr", "Cr", "Cr", "Cr", "Cr", "Cr", "Cr"], "cartesian_positions_angstrom": [[1.658, 0.508, -15.255], [7.45, 3.396, -15.25], [7.444, 0.506, -15.242], [1.653, 3.398, -15.237], [4.548, 6.296, -15.226], [4.549, 3.402, -15.231], [7.44, 6.287, -15.224], [1.662, 6.29, -15.224], [4.549, 0.498, -15.221], [3.075, 4.878, -13.822], [6.019, 1.915, -13.815], [3.078, 1.928, -13.79], [0.207, 1.968, -13.791], [6.037, 4.881, -13.788], [0.216, 7.719, -13.761], [0.22, 4.836, -13.743], [3.132, 7.73, -13.739], [5.991, 7.726, -13.738], [1.694, 0.505, -12.545], [7.368, 3.409, -12.518], [7.362, 0.472, -12.486], [1.723, 3.461, -12.487], [4.551, 6.209, -12.464], [4.603, 0.59, -12.452], [1.613, 6.271, -12.425], [7.434, 6.279, -12.425], [4.556, 3.416, -12.398], [0.21, 1.949, -11.141], [3.09, 7.747, -10.946], [0.119, 4.783, -10.827], [0.255, 7.805, -10.829], [6.092, 4.829, -10.667], [2.954, 1.853, -10.525], [5.971, 7.639, -10.52], [2.952, 4.99, -10.431], [6.198, 1.966, -10.408], [0.705, 8.567, -8.426], [4.826, 4.444, -8.382], [0.027, 4.398, -8.374], [3.251, 8.592, -8.297], [4.342, 6.568, -6.878], [4.329, 2.14, -6.988], [-0.003, 6.531, -6.85], [0.013, 2.118, -6.985], [6.504, 2.168, -5.366], [6.504, 6.504, -5.366], [2.168, 2.168, -5.366], [2.168, 6.504, -5.366], [6.504, 4.336, -3.833], [6.504, 8.672, -3.833], [2.168, 4.336, -3.833], [2.168, 8.672, -3.833], [0.0, 0.0, -2.3], [0.0, 4.336, -2.3], [4.336, 0.0, -2.3], [4.336, 4.336, -2.3], [0.0, 2.168, -0.766], [0.0, 6.504, -0.766], [4.336, 2.168, -0.766], [4.336, 6.504, -0.766], [2.168, 6.504, 0.766], [2.168, 2.168, 0.766], [6.504, 6.504, 0.766], [6.504, 2.168, 0.766], [2.168, 8.672, 2.3], [2.168, 4.336, 2.3], [6.504, 8.672, 2.3], [6.504, 4.336, 2.3], [4.336, 4.336, 3.833], [4.336, 0.0, 3.833], [0.0, 4.336, 3.833], [0.0, 0.0, 3.833], [4.336, 6.504, 5.366], [4.336, 2.168, 5.366], [0.0, 6.504, 5.366], [0.0, 2.168, 5.366], [6.482, 2.315, 6.858], [6.523, 6.308, 6.917], [2.195, 2.193, 6.916], [2.144, 6.405, 6.99], [6.75, 0.024, 8.129], [6.136, 4.271, 8.597], [2.2, 0.033, 8.497], [2.165, 4.236, 8.61], [4.62, 0.236, 9.586], [8.454, 3.611, 9.708], [-0.009, 0.919, 9.812], [5.473, 1.819, 11.722], [8.377, 7.628, 11.746], [5.213, 7.372, 11.792], [2.49, 4.596, 11.881], [8.177, 4.481, 12.074], [2.32, 1.622, 12.225], [5.448, 4.587, 12.317], [8.314, 1.816, 12.296], [2.451, 7.587, 12.388], [6.772, 0.26, 13.61], [6.87, 6.134, 13.646], [3.908, 3.1, 13.668], [0.975, 6.029, 13.687], [0.976, 3.121, 13.692], [3.997, 0.343, 13.707], [6.861, 3.074, 13.731], [3.912, 6.046, 13.744], [0.917, 0.311, 13.786], [8.242, 4.606, 14.977], [2.462, 4.613, 14.989], [5.355, 7.504, 15.003], [8.227, 7.502, 15.011], [5.355, 1.71, 15.019], [5.352, 4.611, 15.016], [2.459, 1.728, 15.028], [2.46, 7.5, 15.041], [8.235, 1.716, 15.072], [6.789, 0.268, 16.456], [6.785, 6.049, 16.454], [3.901, 3.165, 16.466], [3.898, 0.262, 16.471], [1.016, 6.051, 16.47], [3.9, 6.048, 16.471], [1.017, 3.165, 16.479], [6.79, 3.166, 16.484], [1.015, 0.267, 16.504], [5.347, 4.607, 17.856], [5.344, 1.716, 17.862], [5.344, 7.494, 17.86], [2.455, 4.607, 17.854], [2.456, 1.715, 17.868], [2.455, 7.496, 17.865], [8.235, 4.609, 17.846], [8.236, 1.717, 17.885], [8.236, 7.493, 17.857], [3.897, 6.052, 19.28], [3.899, 3.161, 19.285], [3.9, 0.27, 19.291], [1.008, 6.051, 19.289], [1.009, 3.164, 19.291], [1.008, 0.268, 19.297], [6.792, 6.053, 19.281], [6.79, 3.161, 19.285], [6.79, 0.27, 19.288], [2.45, 7.495, 20.716], [2.451, 4.608, 20.702], [2.449, 1.713, 20.726], [8.237, 7.497, 20.704], [8.236, 4.608, 20.708], [8.236, 1.717, 20.735], [5.342, 7.496, 20.725], [5.345, 4.608, 20.711], [5.343, 1.717, 20.71]]}, "structure_relaxed_in_r2scan": {"lattice_angstrom": [[8.672, 0.0, 0.0], [0.0, 8.672, 0.0], [-3.529, 2.636, 37.242]], "species": ["Cr", "Cr", "Cr", "Cr", "Cr", "Cr", "Cr", "Cr", "Cr", "Cr", "Cr", "Cr", "Cr", "Cr", "Cr", "Cr", "Cr", "Cr", "Cr", "Cr", "Cr", "Cr", "Cr", "Cr", "Cr", "Cr", "Ga", "Ga", "Ga", "Ga", "Ga", "Ga", "Sb", "Sb", "Sb", "Sb", "Ga", "Ga", "Ga", "Ga", "Sb", "Sb", "Sb", "Sb", "Ga", "Ga", "Ga", "Ga", "Sb", "Sb", "Sb", "Sb", "Ga", "Ga", "Ga", "Ga", "Sb", "Sb", "Sb", "Sb", "Ga", "Ga", "Ga", "Ga", "Sb", "Sb", "Sb", "Sb", "Ga", "Ga", "Ga", "Ga", "Sb", "Sb", "Sb", "Sb", "Ga", "Ga", "Ga", "Ga", "Sb", "Sb", "Sb", "Sb", "Ga", "Ga", "Ga", "Sb", "Sb", "Sb", "Sb", "Ga", "Ga", "Ga", "Cr", "Ga", "Cr", "Cr", "Cr", "Cr", "Cr", "Cr", "Cr", "Cr", "Cr", "Cr", "Cr", "Cr", "Cr", "Cr", "Cr", "Cr", "Cr", "Cr", "Cr", "Cr", "Cr", "Cr", "Cr", "Cr", "Cr", "Cr", "Cr", "Cr", "Cr", "Cr", "Cr", "Cr", "Cr", "Cr", "Cr", "Cr", "Cr", "Cr", "Cr", "Cr", "Cr", "Cr", "Cr", "Cr", "Cr", "Cr", "Cr", "Cr", "Cr", "Cr", "Cr", "Cr", "Cr", "Cr"], "cartesian_positions_angstrom": [[1.656, 0.531, -15.235], [7.441, 3.423, -15.249], [7.43, 0.53, -15.225], [1.645, 3.423, -15.237], [4.54, 6.323, -15.234], [4.541, 3.424, -15.186], [7.434, 6.314, -15.214], [1.652, 6.312, -15.214], [4.541, 0.524, -15.228], [3.067, 4.897, -13.839], [6.005, 1.94, -13.83], [3.078, 1.957, -13.806], [0.198, 1.993, -13.81], [6.027, 4.908, -13.82], [0.199, 7.746, -13.753], [0.212, 4.874, -13.748], [3.112, 7.747, -13.75], [5.978, 7.75, -13.737], [1.67, 0.53, -12.547], [7.367, 3.426, -12.547], [7.366, 0.493, -12.496], [1.712, 3.471, -12.507], [4.537, 6.242, -12.497], [4.579, 0.59, -12.483], [1.607, 6.307, -12.444], [7.425, 6.312, -12.452], [4.56, 3.456, -12.449], [0.196, 1.973, -11.157], [3.073, 7.766, -10.961], [0.1, 4.805, -10.844], [0.252, 7.833, -10.836], [6.102, 4.846, -10.68], [2.945, 1.848, -10.556], [5.971, 7.645, -10.536], [2.946, 5.019, -10.495], [6.172, 1.955, -10.478], [0.624, 8.506, -8.458], [4.825, 4.428, -8.424], [0.049, 4.382, -8.411], [3.277, 8.6, -8.251], [4.344, 6.546, -6.889], [4.333, 2.141, -6.98], [-0.001, 6.5, -6.838], [0.013, 2.092, -7.004], [6.504, 2.168, -5.366], [6.504, 6.504, -5.366], [2.168, 2.168, -5.366], [2.168, 6.504, -5.366], [6.504, 4.336, -3.833], [6.504, 8.672, -3.833], [2.168, 4.336, -3.833], [2.168, 8.672, -3.833], [0.0, 0.0, -2.3], [0.0, 4.336, -2.3], [4.336, 0.0, -2.3], [4.336, 4.336, -2.3], [0.0, 2.168, -0.766], [0.0, 6.504, -0.766], [4.336, 2.168, -0.766], [4.336, 6.504, -0.766], [2.168, 6.504, 0.766], [2.168, 2.168, 0.766], [6.504, 6.504, 0.766], [6.504, 2.168, 0.766], [2.168, 8.672, 2.3], [2.168, 4.336, 2.3], [6.504, 8.672, 2.3], [6.504, 4.336, 2.3], [4.336, 4.336, 3.833], [4.336, 0.0, 3.833], [0.0, 4.336, 3.833], [0.0, 0.0, 3.833], [4.336, 6.504, 5.366], [4.336, 2.168, 5.366], [0.0, 6.504, 5.366], [0.0, 2.168, 5.366], [6.482, 2.321, 6.87], [6.522, 6.296, 6.929], [2.192, 2.168, 6.908], [2.15, 6.362, 6.989], [6.772, 0.024, 8.15], [6.097, 4.283, 8.647], [2.216, -0.01, 8.505], [2.182, 4.194, 8.624], [4.647, 0.278, 9.593], [8.446, 3.638, 9.75], [0.026, 0.932, 9.812], [5.437, 1.83, 11.792], [8.366, 7.607, 11.804], [5.219, 7.393, 11.843], [2.484, 4.622, 11.918], [8.18, 4.478, 12.1], [2.294, 1.644, 12.244], [5.436, 4.604, 12.309], [8.291, 1.814, 12.273], [2.444, 7.615, 12.388], [6.783, 0.299, 13.631], [6.85, 6.12, 13.664], [3.901, 3.14, 13.701], [0.998, 6.044, 13.706], [0.983, 3.137, 13.712], [3.967, 0.34, 13.715], [6.851, 3.105, 13.753], [3.912, 6.071, 13.749], [0.913, 0.323, 13.799], [8.246, 4.616, 14.99], [2.464, 4.63, 14.989], [5.359, 7.514, 14.995], [8.227, 7.505, 15.003], [5.349, 1.721, 15.004], [5.35, 4.631, 15.022], [2.469, 1.739, 15.04], [2.464, 7.501, 15.045], [8.23, 1.721, 15.077], [6.793, 0.275, 16.452], [6.792, 6.061, 16.445], [3.907, 3.174, 16.462], [3.904, 0.278, 16.466], [1.016, 6.064, 16.466], [3.904, 6.06, 16.455], [1.016, 3.177, 16.468], [6.796, 3.174, 16.471], [1.014, 0.279, 16.484], [5.352, 4.618, 17.824], [5.351, 1.727, 17.823], [5.348, 7.503, 17.824], [2.462, 4.616, 17.816], [2.46, 1.724, 17.842], [2.463, 7.504, 17.828], [8.242, 4.617, 17.815], [8.24, 1.724, 17.852], [8.24, 7.504, 17.817], [3.903, 6.06, 19.225], [3.904, 3.17, 19.242], [3.902, 0.275, 19.246], [1.013, 6.059, 19.257], [1.015, 3.169, 19.24], [1.012, 0.277, 19.241], [6.796, 6.06, 19.229], [6.794, 3.17, 19.243], [6.796, 0.278, 19.245], [2.459, 7.507, 20.634], [2.46, 4.612, 20.627], [2.456, 1.72, 20.663], [8.238, 7.506, 20.626], [8.238, 4.614, 20.634], [8.239, 1.723, 20.664], [5.348, 7.504, 20.652], [5.351, 4.612, 20.639], [5.349, 1.725, 20.646]]}}], "notes_on_the_results": {"notes": ["the search could add or remove atoms at the chemical potentials given, as if from a reservoir, and the interface energy includes what that gained; had the two crystals been their only source, with pure elements left over, the same cells would give 1.65 J/m², or less if those elements reacted in turn", "the calculated gap is 0.2 to 0.4 eV narrower than the measured one"]}, "run_times": ["structure search with the learned potential PET-MAD, 6 runs (72 to 164 atoms): 266 to 1,438 s each on 16 vCPUs (AMD EPYC, Intel Xeon).", "r²SCAN relaxation in our DFT code, 2 runs (72 to 150 atoms): 69 to 282 s each on 16 vCPUs (AMD EPYC).", "r²SCAN single point in our DFT code (72 atoms): 198 s on 16 vCPUs (AMD EPYC).", "r²SCAN single point in our DFT code (150 atoms): 151 s on 60 vCPUs (Intel Xeon)."]}